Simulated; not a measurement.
{"formula": "Gd2CoGe2", "space_group": "C2/m", "property": "Bader charges", "method": {"name": "r²SCAN, with Bader's analysis of the density", "program": "our DFT code", "known_error": "In our tests on over 100 crystals, our DFT code's and VASP's mean charges of an element differed by 0.01 e in the median, and by about 0.3 e at most, in perchlorates, where our DFT code's match a calculation with all the electrons."}, "notes": ["Sites are numbered by element in the order of the structure's list, and are given only where an element's atoms differ by 0.05 e or more.", "A Bader charge is not an oxidation state: in a salt it's usually smaller, and in an alloy it also counts how the atoms share the space.", "Our own script averages the atoms' charges, and gives any maximum of the density on a bond between two like atoms of a non-metal or metalloid to those atoms.", "Electrons between the atoms, as in an electride, count as an atom's unless the density has a maximum there.", "The remaining notes are on the crystal's structure and ground state.", "r²SCAN puts the magnetic metals Cr, Fe and Co too low in energy beside many of their compounds, so one that has been made can seem unstable, most of all where that element is among its competing phases.", "r²SCAN can give a metal moments that are too large, or that the real one lacks, and can choose the wrong order."], "values": {"mean_charges_e": {"Gd": 1.36, "Co": -0.35, "Ge": -1.19}, "charges_of_unlike_sites_e": {"Gd1": 1.44, "Gd2": 1.29, "Ge1": -0.91, "Ge2": -1.48}, "mean_basin_volumes_Å3": {"Gd": 19.2, "Co": 15.7, "Ge": 24.0}}, "structure": {"cell": {"a": 10.717, "b": 4.218, "c": 10.326, "beta": 119.03}, "sites": [["Gd", "4i", 0.0038, 0, 0.3285], ["Gd", "4i", 0.1859, 0, 0.1002], ["Co", "4i", 0.2777, 0, 0.6206], ["Ge", "4i", 0.3466, 0, 0.4285], ["Ge", "4i", 0.4953, 0, 0.1285]], "relaxed_in": "r²SCAN", "starting_structure": "a calculated one from the Open Quantum Materials Database"}, "ground_state": {"method": "r²SCAN", "program": "our DFT code", "energy_above_hull_meV_per_atom": 2, "magnetic_order": "antiferromagnetic"}, "run_times": {"this_property": ["Our DFT code, r²SCAN single point with Bader charges (20 atoms, 256 k-points, spin-polarised): 3.6 min on 16 vCPUs (AMD EPYC)."]}}